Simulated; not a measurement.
{"formula": "RuIn3", "space_group": "P4_2/mnm", "property": "surface energy and band edges", "of": {"face": "(1 0 0)", "terminations": ["2 In, with RuIn2 at 1.09 Å beneath it as cut", "RuIn2, with RuIn2 at 1.33 Å beneath it as cut"]}, "method": {"name": "r²SCAN on a slab, with HSE06 for the band edges that are marked so", "program": "dft", "known_error": "In our tests on ten faces, ionisation energies were on average 0.4 eV off in HSE06 and 0.8 in r²SCAN, and up to 1.1 and 1.7 too low (MgO), and seven faces' affinities 0.3 and 0.4 eV off on average, and up to 0.9 and 1.2; the surface energy is untested."}, "notes": ["The band edges given are the crystal's own.", "The surface stress is rough: in our test on one face of a metal, it went from 0.8 to 1.9 N/m with the mesh and the thickness.", "The cut breaks 19.5 In–In (3.08 to 3.28 Å), 11.7 Ru–In (2.65 to 2.78 Å) and 2.0 Ru–Ru (3.10 Å) bonds per nm², for the two new faces together.", "The slab's two sides differ, so its energy and stress are their means, and any pair of numbers is in the order of the terminations.", "The slab is bare and stoichiometric. A learned potential (PET-OMat) chose its cut and starting positions, from which r²SCAN relaxed it, with its middle held. A reconstruction may have been missed.", "The remaining notes are on the crystal's structure and ground state.", "In an intermetallic compound, boride, carbide or silicide of a transition metal, the gap in r²SCAN can be too wide as well as too narrow."], "caution": "Some of these results are doubtful; see the notes after them.", "values": {"mean_surface_energy_J_per_m2": 1.31, "ionisation_energy_eV": [4.5, 4.29], "electron_affinity_eV": [4.11, 3.91], "ionisation_energy_hse06_eV": [4.5, 4.27], "electron_affinity_hse06_eV": [3.94, 3.71], "work_function_eV": [4.4, 4.2], "mean_tensile_surface_stress_averaged_over_directions_N_per_m": 1.0, "outer_atoms_move_out_from_slab_middle_A": [{"In": 0.23}, {"Ru": -0.11, "In": -0.04}]}, "structure": {"cell": {"a": 7.022, "c": 7.297}, "sites": [["Ru", "4f", 0.156, 0.156, 0], ["In", "4c", 0, 0.5, 0], ["In", "8j", 0.3448, 0.3448, 0.2636]], "relaxed_in": "r²SCAN", "starting_structure": "a calculated one from the Materials Project", "slab": {"atoms": 48, "thickness_A": 21.1, "surface_cell": {"a": 7.02, "b": 7.3, "gamma": 90.0}}}, "ground_state": {"method": "r²SCAN", "program": "dft", "energy_above_hull_meV_per_atom": 0, "magnetic_order": "none"}, "notes_on_the_results": {"notes": ["The slab has no gap, because its faces have states of their own or charge passes between them. Moments or a larger reconstruction could open a gap and lower the energy.", "The band edges in HSE06 rest on its gap for the crystal, of 0.56 eV. In our tests on eight semiconductors of Ru or Ir, HSE06's gaps were 0.3 eV wider than measured on average, and r²SCAN's were the nearer in six.", "HSE06 was run on a mesh that is coarse for a slab with no gap, so its band edges are less sure.", "Another cut of this face gives 1.25 J/m²."]}, "run_times": {"this_property": ["The learned potential PET-OMat, first guess at the structure, which DFT may not use (16 atoms): 7 s on 4 vCPUs (AMD EPYC).", "The learned potential PET-OMat, screening and relaxations of candidate slabs, 3 runs (at most 128 atoms): from 51 s (1 face) to 8.0 min (13 faces) on 16 vCPUs, summing to 10 min.", "r²SCAN single point, 25 runs: from 11 s (16 atoms, 576 k-points) to 27 min (80 atoms, 36 k-points, cell with vacuum) on 16 vCPUs, summing to 2.1 h.", "r²SCAN single point, 7 runs: from 10 s (16 atoms, 80 k-points) to 2.1 min (32 atoms, 9 k-points, cell with vacuum) on 4 vCPUs (AMD EPYC), summing to 6.1 min.", "r²SCAN single point, 4 runs (cell with vacuum): from 10 min (96 atoms, 36 k-points) to 40 min (160 atoms, 24 k-points) on 32 vCPUs, summing to 79 min.", "r²SCAN relaxation in a fixed cell, 16 runs (cell with vacuum): from 2.9 min (32 atoms, 30 k-points, 4 steps) to 2.2 h (96 atoms, 16 k-points, 3 steps) on 16 vCPUs, summing to 6.6 h.", "r²SCAN relaxation in a fixed cell, 2 runs (160 atoms, cell with vacuum): 58 min (12 k-points, 4 steps) and 62 min (6 k-points, 6 steps) on 32 vCPUs (AMD EPYC).", "HSE06 single point with band energies (16 atoms, 54 k-points, bands at 7 k-points): 5.6 min on 16 vCPUs (AMD EPYC).", "r²SCAN single point with band energies (16 atoms, 54 k-points, bands at 1 k-point): 29 s on 4 vCPUs (AMD EPYC).", "r²SCAN single point with band energies (160 atoms, 24 k-points, bands at 12 k-points, cell with vacuum): 64 min on 32 vCPUs (Intel Xeon).", "HSE06 single point, 3 runs (9 k-points, cell with vacuum): from 6.2 min (32 atoms) to 1.8 h (48 atoms) on 16 vCPUs, summing to 2.1 h.", "HSE06 single point, 2 runs (64 atoms, cell with vacuum): 1.9 h (9 k-points) and 1.9 h (6 k-points) on 32 vCPUs (AMD EPYC).", "Together these used 440 vCPU-hours.", "These runs were for 6 cuts of its faces together."]}}